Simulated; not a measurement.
{"formula": "MgCuAs", "space_group": "P4/nmm", "property": "a calculation that gave no result", "of": {"calculation": "the study of a defect in DD-RSH-CAM", "settings": {"put": "vacancy", "on": "As"}}, "method": {"name": "the study of a defect in DD-RSH-CAM, for the crystal as relaxed in r²SCAN", "program": "dft"}, "notes": ["The remaining notes are on the crystal's structure and ground state.", "A real form can lie above another if it is made at high pressure or temperature. DFT can also misrank two forms, as r²SCAN puts rutile above anatase, and hcp Co above bcc."], "caution": "The crystal's structure or ground state is in some doubt; see the notes after the results.", "structure": {"origin_choice": 2, "cell": {"a": 3.961, "c": 6.266}, "sites": [["Mg", "2c", 0.25, 0.25, 0.3209], ["Cu", "2a", 0.75, 0.25, 0], ["As", "2c", 0.25, 0.25, 0.7466]], "relaxed_in": "r²SCAN", "starting_structure": "a calculated one from the Materials Project"}, "ground_state": {"method": "r²SCAN", "program": "dft", "energy_above_hull_meV_per_atom": 22, "magnetic_order": "none"}, "notes_on_the_results": {"notes": ["The electrons settled in a state without a gap in DD-RSH-CAM, although r²SCAN has one, so the result can't be trusted.", "The remaining notes are on the crystal's structure and ground state.", "Another structure of this formula, in space group Pnma, lies 7 meV per atom below the crystal.", "In r²SCAN, a gap as narrow as this crystal's is often half the real one, or less."]}, "run_times": {"this_calculation": ["r²SCAN DFPT permittivity and Born charges with their ground state (6 atoms, 384 k-points, 2,592-point k-mesh for the density and further k-points of its own for the field's response): 43 s on 16 vCPUs (AMD EPYC).", "RPA@r²SCAN dielectric matrix at one q-point with its ground state, unfinished (6 atoms, 4 k-points, 882 empty bands, 150 eV screening cutoff): 9 s on 4 vCPUs (AMD EPYC).", "RPA@r²SCAN dielectric matrix at one q-point with its ground state (6 atoms, 18 k-points, 882 empty bands, 150 eV screening cutoff): 21 s on 4 vCPUs (AMD EPYC).", "DD-RSH-CAM single point (6 atoms, 245 k-points): 32 s on 16 vCPUs (AMD EPYC).", "DD-RSH-CAM's screened stand-in single point with band energies (6 atoms, 245 k-points, bands at 5 k-points): 74 s on 16 vCPUs (AMD EPYC).", "Together these used 42 vCPU-minutes."]}}